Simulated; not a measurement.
{"formula": "Ta5Nb6Pt", "space_group": "Immm", "property": "relaxed structure and formation energy", "method": {"name": "r²SCAN", "program": "dft", "known_error": "On alloys and other crystals with few anions or none in our tests, it missed measured formation enthalpies by 0.05 eV per atom and volumes by 1.5% on average. Its competing phases and elements may have used any of our builds. Put on one zero, their energies agreed within 0.13 meV per atom in nine of ten, but about one magnetic run in fifty ended in another state."}, "notes": ["A learned potential took the relaxation's first steps, and DFT finished it. No distortion of lower symmetry was looked for, except any that an order of spins or orbitals brings, so the crystal may be unstable against one.", "The values with spin–orbit coupling rest on a further run, with no atom moved. All the others leave it out.", "The hull is built from a list of measured and predicted phases of these elements, in the same method. Most of those were relaxed by a learned potential and then loosely by DFT, which in a few left the potential's cell as it was.", "In our tests the cohesive energies of 22 transition metals missed by 0.4 eV per atom on average, and a compound carries its elements' errors in proportion.", "The states at the Fermi level are averaged over about 0.1 eV.", "A label such as Ta1 counts that element's sites, in the structure's order.", "The formation energy is relative to bcc Ta, bcc Nb and fcc Pt.", "Our list of phases has no other structure of this formula, so none was compared."], "structure": {"cell": {"a": 4.691, "b": 6.57, "c": 13.783}, "sites": [["Ta", "2a", 0, 0, 0], ["Ta", "4i", 0, 0, 0.3325], ["Ta", "4j", 0.5, 0, 0.1652], ["Nb", "4h", 0, 0.2504, 0.5], ["Nb", "8l", 0, 0.2491, 0.167], ["Pt", "2d", 0.5, 0, 0.5]], "relaxed_in": "r²SCAN", "before_relaxation": {"source": "a calculated one from the Alexandria database", "space_group": "Immm", "cell": {"a": 4.701, "b": 6.605, "c": 13.865}, "sites": [["Ta", "2a", 0, 0, 0], ["Ta", "4i", 0, 0, 0.333], ["Ta", "4j", 0.5, 0, 0.1655], ["Nb", "4h", 0, 0.2515, 0.5], ["Nb", "8l", 0, 0.2487, 0.1672], ["Pt", "2d", 0.5, 0, 0.5]]}}, "values": {"formation_energy_eV_per_atom": -0.141, "energy_above_hull_meV_per_atom": 33, "cohesive_energy_eV_per_atom": 7.15, "band_gap_eV": 0.0, "states_at_fermi_level_per_eV_per_atom": 0.91, "unenhanced_sommerfeld_coefficient_mJ_per_K2_per_mol_of_atoms": 2.14, "density_g_per_cm3": 12.96, "volume_Å3_per_atom": 17.7, "magnetic_order": "none", "formation_energy_with_spin_orbit_eV_per_atom": -0.144, "band_gap_with_spin_orbit_eV": 0.0, "states_at_fermi_level_with_spin_orbit_per_eV_per_atom": 0.92, "dimensions_of_bonding": 3, "is_polar": false, "nearest_neighbours_Å": {"Ta–Nb": 2.81, "Nb–Pt": 2.83}, "neighbours": {"Ta1": "8 Nb (4 at 2.82 and 4 at 2.86 Å), 4 Ta at 3.27 Å and 2 Pt at 3.28 Å", "Ta2": "8 Nb (2 at 2.81, 2 at 2.83 and 4 at 2.87 Å), 4 Ta at 3.29 Å and 2 Pt at 3.29 Å", "Ta3": "8 Nb (2 at 2.81, 2 at 2.84 and 4 at 2.86 Å) and 6 Ta (2 at 3.27 and 4 at 3.29 Å)", "Nb1": "6 Ta (2 at 2.81, 2 at 2.83 and 2 at 2.86 Å), 2 Pt at 2.87 Å and 6 Nb (1 at 3.28 and 5 at 3.29 Å)", "Nb2": "7 Ta at 2.81 to 2.87 Å, 1 Pt at 2.83 Å and 6 Nb at 3.27 to 3.30 Å", "Pt": "8 Nb (4 at 2.83 and 4 at 2.87 Å) and 6 Ta (2 at 3.28 and 4 at 3.29 Å)"}, "lowest_mixture_of_other_formulas": [{"formula": "Ta4Nb4Pt", "space_group": "I4/mmm", "share_of_atoms": 0.75, "formation_energy_eV_per_atom": -0.23, "structure_is_by_analogy": true}, {"formula": "Ta2Nb3", "space_group": "C2/m", "share_of_atoms": 0.172, "formation_energy_eV_per_atom": -0.005, "structure_is_by_analogy": true}, {"formula": "Ta3Nb13", "space_group": "Amm2", "share_of_atoms": 0.078, "formation_energy_eV_per_atom": -0.003, "structure_is_from": "Alexandria"}], "energy_above_that_mixture_meV_per_atom": 33}, "notes_on_the_results": {"notes": ["No lower state came from starting with parallel or opposed spins."]}, "run_times": {"relaxation_and_ground_state": ["The learned potential PET-MAD, first guess at the structure, which DFT may not use (12 atoms): 12 s on 4 vCPUs (AMD EPYC).", "r²SCAN single point, 17 runs (12 atoms): from 12 s (160 k-points, light settings) to 37 s (160 k-points, spin-polarised, light settings) on 4 vCPUs (AMD EPYC), summing to 7.0 min.", "r²SCAN single point, 3 runs: from 9 s (12 atoms, 432 k-points) to 24 s (24 atoms, 80 k-points, spin-polarised, light settings) on 16 vCPUs (AMD EPYC), summing to 52 s.", "r²SCAN relaxation, 2 runs (12 atoms): 12 s (200 k-points, 5 steps) and 15 s (432 k-points, 4 steps) on 16 vCPUs (AMD EPYC).", "r²SCAN single point with band energies (12 atoms, 192 k-points, bands at 175 k-points): 17 s on 16 vCPUs (AMD EPYC).", "r²SCAN single point with density of states (12 atoms, 135 k-points, 1,080-point k-mesh for the density of states): 13 s on 16 vCPUs (AMD EPYC).", "r²SCAN+SOC single point with density of states (12 atoms, 135 k-points, 1,080-point k-mesh for the density of states): 39 s on 16 vCPUs (AMD EPYC).", "Together these used 68 vCPU-minutes."]}}